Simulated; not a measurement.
{"formula": "CeSc3(BO3)4", "space_group": "R32", "property": "surface energy and band edges", "of": {"face": "(1 0 -1 1)", "terminations": ["2 O, with Sc at 0.49 Å beneath it as cut", "O, with O at 0.65 Å and B at 0.88 Å beneath it as cut"]}, "method": {"name": "r²SCAN+U (U = 1 eV on Ce) on a slab, with HSE06 for the band edges that are marked so", "program": "dft", "known_error": "Magnets with a gap are untested, and on ten faces of other crystals ionisation energies were on average 0.8 eV too low in r²SCAN and 0.4 eV off in HSE06, and up to 1.7 and 1.1 too low. No slab in those tests had a U."}, "notes": ["The slab was started in the crystal's magnetic order, and no other was tried at the face.", "The band edges are the crystal's own, and leave out the face's states in the gap, which either side may hold.", "The moments are sizes, for each element's outermost atoms, however deep those lie. Each is within a sphere whose radius is about 0.4 of its atom's shortest bond, so a change in that bond at the face changes the value by that alone.", "The cut breaks 7.9 Sc–O (2.06 to 2.13 Å) and 2.6 Ce–O (2.46 Å) bonds per nm², for the two new faces together.", "The slab's two sides differ, so its energy and stress are their means, and any pair of numbers is in the order of the terminations.", "The slab is bare and stoichiometric. A learned potential (PET-OMat) chose its cut and starting positions, from which r²SCAN+U relaxed it, with its middle held. A reconstruction may have been missed.", "The remaining notes are on the crystal's structure and ground state.", "In our tests on UO₂, CeO₂ and CeF₃, the gap in r²SCAN+U was about 1 to 3 eV too narrow (against the measured gaps in Chen and Kaltsoyannis, J. Phys. Chem. C 126, 11426, 2022; Lukens et al., Chemical Science, 2023; and Itoh et al., Journal of Luminescence, 2009).", "r²SCAN+U can choose the wrong magnetic order, or give one to a crystal that really has none."], "caution": "Some of these results are doubtful; see the notes after them.", "structure": {"cell": {"a": 9.818, "c": 7.959}, "sites": [["Ce", "3a", 0, 0, 0], ["Sc", "9d", 0.4515, 0, 0], ["B", "3b", 0, 0, 0.5], ["B", "9e", 0.5503, 0, 0.5], ["O", "9e", 0.1404, 0, 0.5], ["O", "9e", 0.4101, 0, 0.5], ["O", "18f", 0.0206, 0.8082, 0.1812]], "relaxed_in": "r²SCAN+U (U = 1 eV on Ce)", "starting_structure": "a measured one from the Crystallography Open Database", "slab": {"atoms": 60, "thickness_A": 17.4, "surface_cell": {"a": 6.26, "b": 6.26, "gamma": 103.3}}}, "values": {"mean_surface_energy_J_per_m2": 0.91, "ionisation_energy_eV": [5.17, 5.11], "electron_affinity_eV": [3.11, 3.06], "ionisation_energy_hse06_eV": [6.46, 6.41], "electron_affinity_hse06_eV": [1.67, 1.62], "filled_surface_states_above_valence_top_eV": 0.18, "mean_tensile_surface_stress_averaged_over_directions_N_per_m": 1.3, "outer_atoms_move_out_from_slab_middle_A": [{"O": -0.09}, {"O": -0.07}], "moment_within_spheres_of_topmost_atoms_μB": [{"Ce": 0.95}, {"Ce": 0.94}], "their_moment_within_spheres_in_the_crystal_μB": [{"Ce": 0.96}, {"Ce": 0.96}]}, "ground_state": {"method": "r²SCAN+U", "program": "dft", "energy_above_hull_meV_per_atom": 0, "magnetic_order": "ferromagnetic", "kind_of_order_is_decided_in_this_method": false}, "notes_on_the_results": {"notes": ["In HSE06 the crystal and the slab may have their open shells in different states, so its band edges are less sure.", "The surface stress isn't converged with thickness: a thinner slab gives 1.6 N/m.", "In the slab's middle, the orbitals that have a U started from the crystal's own filling. Near its faces they went on from a thinner slab's, which had started from that too. The free atoms were slightly shaken. Some or all of the outer Ce ions ended in another filling than the crystal's. The outer ions' other fillings weren't searched, and one may lie lower.", "The remaining notes are on the crystal's structure and ground state.", "Learned potentials relaxed some other structures of this formula and put them higher, and DFT didn't calculate them, so one may still be lower.", "The magnetic order is undecided, since the lowest states are too close to rank with confidence."]}, "run_times": {"this_property": ["The learned potential PET-OMat, first guess at the structure, which DFT may not use (20 atoms): 9 s on 4 vCPUs (Intel Xeon).", "The learned potential PET-OMat, screening and relaxations of candidate slabs, 5 runs: from 12 s (at most 96 atoms) to 17 min (at most 200 atoms, 6 faces) on 16 vCPUs (AMD EPYC), summing to 33 min.", "r²SCAN+U single point, 9 runs (spin-polarised, cell with vacuum): from 21 s (40 atoms, 4 k-points) to 18 min (100 atoms, 8 k-points) on 16 vCPUs, summing to 70 min.", "r²SCAN+U single point, 3 runs (20 atoms, spin-polarised): from 2.1 min (80 k-points) to 3.6 min (88 k-points) on 4 vCPUs (Intel Xeon), summing to 8.7 min.", "r²SCAN+U single point, 3 runs (160 atoms, 8 k-points, spin-polarised, cell with vacuum): 23 to 91 min each on 32 vCPUs (Intel Xeon), summing to 3.2 h.", "r²SCAN+U relaxation in a fixed cell, 8 runs (spin-polarised): from 2.8 min (20 atoms, 80 k-points, 5 steps) to 1.7 h (100 atoms, 6 k-points, cell with vacuum, 10 steps) on 16 vCPUs, summing to 3.4 h.", "r²SCAN+U relaxation in a fixed cell, 2 runs (6 k-points, spin-polarised, cell with vacuum, 9 steps): 95 min (160 atoms) and 3.1 h (100 atoms) on 32 vCPUs (Intel Xeon).", "r²SCAN+U single point with band energies (60 atoms, 16 k-points, bands at 20 k-points, spin-polarised, cell with vacuum): 8.4 min on 16 vCPUs (Intel Xeon).", "r²SCAN+U single point with band energies (20 atoms, 54 k-points, bands at 1 k-point, spin-polarised): 69 s on 4 vCPUs (Intel Xeon).", "r²SCAN+U single point with band energies (100 atoms, 12 k-points, bands at 17 k-points, spin-polarised, cell with vacuum): 15 min on 32 vCPUs (Intel Xeon).", "HSE06 single point, 3 runs (spin-polarised): from 2.5 min (20 atoms, 54 k-points) to 2.8 h (60 atoms, 4 k-points, cell with vacuum) on 16 vCPUs (Intel Xeon), summing to 3.2 h.", "r²SCAN+U relaxation in a fixed cell, with its SCF unconverged (100 atoms, 6 k-points, spin-polarised, cell with vacuum): 25 min on 16 vCPUs (AMD EPYC).", "r²SCAN+U relaxation in a fixed cell, with its SCF unconverged, 2 runs (160 atoms, 6 k-points, spin-polarised, cell with vacuum, 8 steps): 1.8 to 2.6 h each on 32 vCPUs (Intel Xeon).", "r²SCAN+U single point with band energies, out of memory (160 atoms, 8 k-points, bands at 17 k-points, spin-polarised, cell with vacuum): 15 min on 32 vCPUs (Intel Xeon).", "r²SCAN+U relaxation in a fixed cell, out of memory (160 atoms, 6 k-points, spin-polarised, cell with vacuum): 11 s on 32 vCPUs (Intel Xeon).", "Together these used 550 vCPU-hours.", "These runs were for 4 cuts of its faces together."]}}